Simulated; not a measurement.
{"formula": "Rb4Tb3BiS8", "space_group": "R-3m", "property": "band gap", "method": {"name": "HSE06, without phonons or spin–orbit coupling, but for the values that name the coupling", "program": "our DFT code", "known_error": "In our tests on six semiconductors with 4f electrons in the core, HSE06's gap was narrower than the measured one, mostly an edge of absorption, by 0.35 eV on average and by up to 0.6."}, "notes": ["Whether the gap is direct is left open, since the calculated cell is nearly 4 copies of a smaller one, whose bands it folds together.", "Real 4f levels can lie within the gap, and absorb light below it.", "The remaining notes are on the crystal's structure and ground state.", "Tb is calculated as trivalent, with its 4f electrons held in the core, so their moment and levels are left out. Its PAW file is pslibrary's, regenerated with an added f projector that was set by agreement with VASP.", "The ground state's values with spin–orbit coupling are our DFT code's without it, plus the changes that VASP finds in r²SCAN, since our DFT code can't add it with our PAW files that hold 4f electrons in the core."], "caution": "The crystal's structure or ground state is in some doubt; see the notes after the results.", "values": {"band_gap_eV": 3.12, "gap_type": null, "least_direct_gap_eV": null, "band_gap_with_spin_orbit_eV": 2.97}, "structure": {"cell": {"a": 8.166, "c": 22.824}, "sites": [["Rb", "3a", 0, 0, 0], ["Rb", "9e", 0.5, 0, 0], ["Tb", "9d", 0.5, 0, 0.5], ["Bi", "3b", 0, 0, 0.5], ["S", "6c", 0, 0, 0.2314], ["S", "18h", 0.1636, 0.8364, 0.101]], "relaxed_in": "r²SCAN+rVV10", "starting_structure": "a calculated one from the Alexandria database"}, "ground_state": {"method": "r²SCAN+rVV10", "program": "our DFT code", "energy_above_hull_meV_per_atom": 1, "band_gap_eV": 2.63, "band_gap_with_spin_orbit_eV": 2.48, "magnetic_order_without_4f_moments": "none"}, "notes_on_the_results": {"notes": ["The gap with spin–orbit coupling is HSE06's, less the 0.15 eV that the coupling takes from the gap in VASP's r²SCAN on this structure. That is only an estimate, and may be too wide, since VASP's band edges weren't searched for. The coupling can't be added in our DFT code, since our PAW files with 4f electrons in the core are only scalar-relativistic.", "The remaining notes are on the crystal's structure and ground state.", "The ground state's band edges weren't searched for again with spin–orbit coupling, so its gap with that may be too wide."]}, "run_times": {"this_property": ["Our DFT code, HSE06 single point with band energies (16 atoms, 25 k-points, bands at 5 k-points): 3.2 min on 16 vCPUs (Intel Xeon)."]}}